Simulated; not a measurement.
{"formula": "Rb2LiErCl6", "space_group": "Fm-3m", "property": "Bader charges", "method": {"name": "r²SCAN+rVV10, with Bader's analysis of the density", "program": "our DFT code", "known_error": "In our tests on ten compounds of lanthanides with 4f in the core, our DFT code's charge on the lanthanide was 0.03 to 0.08 e higher than VASP's, and no other element's differed by more."}, "notes": ["A Bader charge is not an oxidation state: in a salt it's usually smaller, and in an alloy it also counts how the atoms share the space.", "Our own script averages the atoms' charges, and gives any maximum of the density on a bond between two like atoms of a non-metal or metalloid to those atoms.", "The remaining notes are on the crystal's structure and ground state.", "Er is calculated as trivalent, with its 4f electrons held in the core, so their moment and levels are left out. Its PAW file is pslibrary's, regenerated with an added f projector that was set by agreement with VASP.", "The gap in r²SCAN+rVV10 is usually too narrow, but the 4f levels that are left out, above all Pr's and Tb's, can really lie inside a wide gap, and make the real one narrower still."], "values": {"mean_charges_e": {"Rb": 0.89, "Li": 0.91, "Er": 2.11, "Cl": -0.8}, "mean_basin_volumes_Å3": {"Rb": 28.4, "Li": 3.5, "Er": 13.7, "Cl": 31.8}}, "structure": {"cell": {"a": 10.198}, "sites": [["Rb", "8c", 0.25, 0.25, 0.25], ["Li", "4a", 0, 0, 0], ["Er", "4b", 0.5, 0.5, 0.5], ["Cl", "24e", 0.2469, 0, 0]], "relaxed_in": "r²SCAN+rVV10", "starting_structure": "a calculated one from the Materials Project"}, "ground_state": {"method": "r²SCAN+rVV10", "program": "our DFT code", "energy_above_hull_meV_per_atom": 0, "magnetic_order_without_4f_moments": "none"}, "run_times": {"this_property": ["Our DFT code, r²SCAN+rVV10 single point with Bader charges (10 atoms, 5×5×5 k-mesh): 15 s on 4 vCPUs (Intel Xeon)."]}}